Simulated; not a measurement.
{"formula": "SiO2", "space_group": "C2/c", "property": "electric field gradients and quadrupole couplings", "method": {"name": "r²SCAN", "program": "dft", "known_error": "In our tests on 74 crystals, 83 quadrupole couplings of various elements lay typically 10% from the measured ones, and within 25% four times in five, though small ones can be far off."}, "notes": ["The gradients are for atoms at rest. Vzz is the tensor's principal value of largest size. A coupling is the size of eQVzz/h, for the isotope's tabulated quadrupole moment Q (Stone, IAEA, INDC(NDS)-0833, 2021). A site's number counts its element's sites in the structure's order.", "The remaining notes are on the crystal's structure and ground state.", "The gap in r²SCAN is typically 20 to 30% too narrow, by our tests."], "structure": {"cell": {"a": 13.793, "b": 4.868, "c": 8.713, "beta": 128.86}, "sites": [["Si", "4e", 0, 0.0315, 0.25], ["Si", "8f", 0.1666, 0.2519, 0.1536], ["O", "8f", 0.0642, 0.2247, 0.1861], ["O", "8f", 0.1056, 0.161, 0.9317], ["O", "8f", 0.212, 0.4331, 0.6869]], "relaxed_in": "r²SCAN", "starting_structure": "a measured one from the Crystallography Open Database"}, "values": {"sites": {"Si1": {"Vzz_1e21_V_per_m2": 0.79, "asymmetry": 0.43}, "Si2": {"Vzz_1e21_V_per_m2": -0.88, "asymmetry": 0.41}, "O1": {"Vzz_1e21_V_per_m2": 9.27, "asymmetry": 0.19, "Vzz_axis": "at 16° to its shortest bond (to Si)", "isotope": "17O", "quadrupole_coupling_size_MHz": 5.74, "highest_NQR_line_MHz": 1.71}, "O2": {"Vzz_1e21_V_per_m2": 9.13, "asymmetry": 0.18, "Vzz_axis": "at 18° to its shortest bond (to Si)", "isotope": "17O", "quadrupole_coupling_size_MHz": 5.65, "highest_NQR_line_MHz": 1.68}, "O3": {"Vzz_1e21_V_per_m2": 8.84, "asymmetry": 0.24, "Vzz_axis": "at 21° to its shortest bond (to Si)", "isotope": "17O", "quadrupole_coupling_size_MHz": 5.47, "highest_NQR_line_MHz": 1.62}}}, "ground_state": {"method": "r²SCAN", "program": "dft", "energy_above_hull_meV_per_atom": 0, "magnetic_order": "none"}, "notes_on_the_results": {"notes": ["By Löwdin's projections, O1's p orbital along the axis of Vzz holds 1.59 electrons, and the two across it 1.81 each on average; O2's p orbital along the axis of Vzz holds 1.59 electrons, and the two across it 1.81 each on average; O3's p orbital along the axis of Vzz holds 1.59 electrons, and the two across it 1.81 each on average. These counts move charge from anions to cations, so they compare only between sites with like neighbours, and to about 0.03 electron. They can explain a change of tens of percent in a gradient, but no smaller one."]}, "run_times": {"this_property": ["r²SCAN single point with electric field gradients (18 atoms, 192 k-points): 5 s on 16 vCPUs (AMD EPYC).", "r²SCAN single point (18 atoms, 192 k-points): 6 s on 16 vCPUs (AMD EPYC).", "Together these used 2.9 vCPU-minutes."]}}